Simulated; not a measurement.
{"formula": "CaMgCrO4F", "space_group": "C2/c", "property": "electric field gradients and quadrupole couplings", "method": {"name": "r²SCAN+U (U = 1 eV on Cr)", "program": "dft", "known_error": "In our tests on 74 crystals, none a known magnet or with a U, 83 quadrupole couplings lay typically 10% from the measured ones, but small ones can be far off, and in four salts with nearly degenerate d orbitals Fe's Mössbauer splittings were mostly 1.6 to 3 times too large."}, "notes": ["The gradients are for atoms at rest. Vzz is the tensor's principal value of largest size. A coupling is the size of eQVzz/h, for the isotope's tabulated quadrupole moment Q (Stone, IAEA, INDC(NDS)-0833, 2021). A site's number counts its element's sites in the structure's order.", "The gradients are those of the magnetic state, whose order, uneven filling of the orbitals or slight distortion can give a site a gradient or an asymmetry that the structure's symmetry forbids. Where it makes a site's atoms differ, the largest is given. An NQR line leaves out the hyperfine field of that order, which would split it.", "The remaining notes are on the crystal's structure and ground state.", "r²SCAN+U can choose the wrong magnetic order, or give one to a crystal that really has none."], "caution": "Some of these results are doubtful; see the notes after them.", "values": {"sites": {"Ca": {"Vzz_1e21_V_per_m2": 5.17, "asymmetry": 0.02, "isotope": "43Ca", "quadrupole_coupling_size_MHz": 5.1, "highest_NQR_line_MHz": 1.09}, "Mg": {"Vzz_1e21_V_per_m2": -1.33, "asymmetry": 0.22, "Vzz_axis": "towards a neighbouring F", "isotope": "25Mg", "quadrupole_coupling_size_MHz": 6.42, "highest_NQR_line_MHz": 1.91}, "Cr": {"Vzz_1e21_V_per_m2": -7.52, "asymmetry": 0.21, "isotope": "53Cr", "quadrupole_coupling_size_MHz": 27.3, "highest_NQR_line_MHz": 13.7}, "O1": {"Vzz_1e21_V_per_m2": -4.32, "asymmetry": 0.93, "isotope": "17O", "quadrupole_coupling_size_MHz": 2.67, "highest_NQR_line_MHz": 0.715}, "O2": {"Vzz_1e21_V_per_m2": -4.76, "asymmetry": 0.77, "isotope": "17O", "quadrupole_coupling_size_MHz": 2.95, "highest_NQR_line_MHz": 0.809}, "F": {"Vzz_1e21_V_per_m2": -3.65, "asymmetry": 0.5}}}, "structure": {"cell": {"a": 6.661, "b": 8.969, "c": 7.075, "beta": 112.92}, "sites": [["Ca", "4e", 0, 0.3323, 0.25], ["Mg", "4a", 0, 0, 0], ["Cr", "4e", 0, 0.6777, 0.25], ["O", "8f", 0.1128, 0.212, 0.6205], ["O", "8f", 0.1742, 0.441, 0.922], ["F", "4e", 0, 0.0813, 0.25]], "relaxed_in": "r²SCAN+U (U = 1 eV on Cr)", "starting_structure": "a calculated one from the Open Quantum Materials Database"}, "ground_state": {"method": "r²SCAN+U", "program": "dft", "energy_above_hull_meV_per_atom": 51, "magnetic_order": "antiferromagnetic", "kind_of_order_is_decided_in_this_method": false}, "notes_on_the_results": {"notes": ["Where the asymmetry is near 1, Vzz's sign and axis say little.", "The remaining notes are on the crystal's structure and ground state.", "The magnetic order is undecided, since the lowest states are too close to rank with confidence.", "The gap depends on the order: in r²SCAN+U and on the same k-points, another state, with a net moment of 1.0 μB per formula unit, has a gap that is 0.27 eV narrower.", "The electrons with a U may settle in several states, and this is the lowest that a search found in this cell.", "In our tests on oxides of tetravalent or pentavalent Cr, so narrow a gap in r²SCAN with a U was typically a quarter of HSE06's. So it may be several times too narrow, though the only one that we could set against measurement was too wide."]}, "run_times": {"this_property": ["r²SCAN+U single point with electric field gradients (16 atoms, 245 k-points, spin-polarised): 55 s on 16 vCPUs (AMD EPYC)."]}}